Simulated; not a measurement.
{"formula": "Ni5PdPt6", "space_group": "Cmmm", "property": "electric field gradients and quadrupole couplings", "method": {"name": "r²SCAN", "program": "our DFT code", "known_error": "These runs use our DFT code's usual PAW data, as the ground state did."}, "notes": ["The gradients are for atoms at rest. Vzz is the tensor's principal value of largest size. A coupling is the size of eQVzz/h, for the isotope's tabulated quadrupole moment Q (Stone, IAEA, INDC(NDS)-0833, 2021). A site's number counts its element's sites in the structure's order.", "Spin–orbit coupling is left out, which can move the gradients at and beside Pt. In our tests it moved some heavy elements' by next to nothing, and Bi's in Bi₂Se₃ by over half.", "The gradients are those of the magnetic state, whose order, uneven filling of the orbitals or slight distortion can give a site a gradient or an asymmetry that the structure's symmetry forbids. Where it makes a site's atoms differ, the largest is given. An NQR line leaves out the hyperfine field of that order, which would split it.", "The remaining notes are on the crystal's structure and ground state.", "r²SCAN can give a metal moments that are too large, or that the real one lacks, and can choose the wrong order."], "caution": "Some of these results are doubtful; see the notes after them.", "values": {"sites": {"Ni1": {"Vzz_1e21_V_per_m2": 2.64, "asymmetry": 0.12, "isotope": "61Ni", "quadrupole_coupling_size_MHz": 10.4, "highest_NQR_line_MHz": 5.19}, "Ni2": {"Vzz_1e21_V_per_m2": 3.22, "asymmetry": 0.06, "isotope": "61Ni", "quadrupole_coupling_size_MHz": 12.6, "highest_NQR_line_MHz": 6.3}, "Ni3": {"Vzz_1e21_V_per_m2": null}, "Pd": {"Vzz_1e21_V_per_m2": -1.53, "asymmetry": 0.19, "isotope": "105Pd", "quadrupole_coupling_size_MHz": 24.5, "highest_NQR_line_MHz": 7.29}, "Pt1": {"Vzz_1e21_V_per_m2": -4.17, "asymmetry": 0.53, "Vzz_axis": "along a"}, "Pt2": {"Vzz_1e21_V_per_m2": 5.11, "asymmetry": 0.51, "Vzz_axis": "at 52° to its shortest bond (to Ni)"}}}, "structure": {"cell": {"a": 3.833, "b": 11.513, "c": 7.338}, "sites": [["Ni", "2a", 0, 0, 0], ["Ni", "4i", 0, 0.3327, 0], ["Ni", "4j", 0, 0.3303, 0.5], ["Pd", "2d", 0, 0, 0.5], ["Pt", "4l", 0, 0.5, 0.2371], ["Pt", "8n", 0, 0.1684, 0.2427]], "relaxed_in": "r²SCAN", "starting_structure": "a calculated one from the Alexandria database"}, "ground_state": {"method": "r²SCAN", "program": "our DFT code", "energy_above_hull_meV_per_atom": 17, "magnetic_order": "ferromagnetic"}, "notes_on_the_results": {"notes": ["In 10²¹ V/m², Vzz comes out as +1.3 (asymmetry 0.35) at Ni3. That isn't given as a value, since it changes much with the k-points.", "At Pt1, a coarser mesh of k-points changes the gradient by 5%.", "At Pt2, a coarser mesh of k-points changes the gradient by 5%.", "By Löwdin's projections in our DFT code, Pt1's d orbitals hold 9.03 electrons, and dxy + dx²−y² − (dxz + dyz)/2 − dz² is +0.04, with z along the axis of Vzz; Pt2's d orbitals hold 9.02 electrons, and dxy + dx²−y² − (dxz + dyz)/2 − dz² is −0.09, with z along the axis of Vzz. These counts move charge from anions to cations, so they compare only between sites with like neighbours, and to about 0.03 electron. A positive imbalance makes Vzz more positive, but uneven p orbitals, which aren't counted, often outweigh it.", "The gradient at Pd, Pt1 and Pt2 is what is left of large parts that cancel. In our repeats of gradients over 0.3 × 10²¹ V/m² that passed our other checks, our DFT code's and VASP's sizes differed by over a quarter at 3 of 36 sites of Pd.", "The gradient at Ni1 and Ni2 is less sure than the known error says. In our repeats of gradients over 0.3 × 10²¹ V/m² that passed our other checks, our DFT code's and VASP's sizes differed by over a quarter at 17 of 48 sites of Ni, against 4% of the sites of most other elements.", "At Ni1, Ni2 and Pd, a coarser mesh of k-points may change the gradient by up to a quarter, or by 0.04 × 10²¹ V/m² where it is small.", "We haven't compared a gradient at Pt1 and Pt2 with measurement, so the known error doesn't cover it."]}, "run_times": {"this_property": ["Our DFT code, r²SCAN single point with electric field gradients (12 atoms, 1,152 k-points, spin-polarised): 2.3 min on 16 vCPUs (Intel Xeon).", "Our DFT code, r²SCAN single point with electric field gradients on a coarser k-mesh as a check (12 atoms, 540 k-points, spin-polarised): 74 s on 16 vCPUs (Intel Xeon).", "Our DFT code, r²SCAN single point (12 atoms, 540 k-points, spin-polarised): 44 s on 16 vCPUs (AMD EPYC).", "Together these used 68 vCPU-minutes."]}}